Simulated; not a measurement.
{"formula": "TiGeSi", "space_group": "Fdd2", "property": "surface energy and work function", "of": {"face": "(0 1 0)", "termination": "TiGeSi, with TiGeSi at 2.16 Å beneath it as cut"}, "method": {"name": "r²SCAN on a slab", "program": "dft", "known_error": "In our r²SCAN tests, work functions were 0.2 eV too low on average and up to 0.7 (37 faces of 16 crystals), and five elements' mean surface energies within 21% of measurement; compounds' are untested."}, "notes": ["The surface stress is rough: in our test on one face of a metal, it went from 0.8 to 1.9 N/m with the mesh and the thickness.", "The cut breaks 9.7 Ge–Si (2.57 Å), 9.7 Ti–Ge (2.59 Å), 9.7 Ti–Si (2.58 Å) and 9.7 Ti–Ti (3.26 Å) bonds per nm², for the two new faces together.", "The slab is bare and stoichiometric. A learned potential (PET-OMat) chose its cut and starting positions, from which r²SCAN relaxed it. A reconstruction may have been missed, and no other thickness was tried."], "structure": {"cell": {"a": 4.905, "b": 8.64, "c": 8.43}, "sites": [["Ti", "8a", 0, 0, 0], ["Ge", "8a", 0, 0, 0.337], ["Si", "8a", 0, 0, 0.6669]], "relaxed_in": "r²SCAN", "starting_structure": "a calculated one from the Alexandria database", "slab": {"atoms": 24, "thickness_A": 17.3, "surface_cell": {"a": 4.88, "b": 4.88, "gamma": 119.6}}}, "values": {"surface_energy_J_per_m2": 1.85, "work_function_eV": 3.78, "tensile_surface_stress_averaged_over_directions_N_per_m": 2.6, "outer_atoms_move_out_from_slab_middle_A": {"Ti": -0.05, "Ge": 0.1, "Si": -0.03}}, "ground_state": {"method": "r²SCAN", "program": "dft", "energy_above_hull_meV_per_atom": 97, "magnetic_order": "none"}, "notes_on_the_results": {"notes": ["The remaining notes are on the crystal's structure and ground state.", "Another structure of this formula, one from Alexandria in space group Cmcm, lies 42 meV per atom below the crystal."]}, "run_times": {"this_property": ["The learned potential PET-OMat, first guess at the structure, which DFT may not use (6 atoms): 9 s on 4 vCPUs (AMD EPYC).", "The learned potential PET-OMat, screening and relaxations of candidate slabs, 3 runs (at most 112 atoms): from 34 s (1 face) to 2.6 min (14 faces) on 16 vCPUs (AMD EPYC), summing to 3.8 min.", "r²SCAN relaxation in a fixed cell, 4 runs (cell with vacuum): from 38 s (24 atoms, 64 k-points, 5 steps) to 2.1 min (48 atoms, 40 k-points, 6 steps) on 16 vCPUs (AMD EPYC), summing to 4.3 min.", "r²SCAN single point, 5 runs: from 45 s (24 atoms, 132 k-points, cell with vacuum) to 1.7 min (48 atoms, 77 k-points, cell with vacuum) on 16 vCPUs (AMD EPYC), summing to 5.0 min.", "r²SCAN single point, 3 runs (6 atoms): from 43 s (2,160 k-points) to 80 s (2,156 k-points) on 4 vCPUs (AMD EPYC), summing to 3.3 min.", "Together these used 3.7 vCPU-hours.", "These runs were for 4 cuts of its faces together."]}}